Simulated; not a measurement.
{"formula": "EuRuTeO6", "space_group": "P-31c", "property": "Mössbauer parameters", "of": {"nucleus": "99Ru"}, "method": {"name": "r²SCAN", "program": "dft", "known_error": "In our tests its isomer shifts missed 11 measured ones by 0.06 mm/s on average, of a range of 1.9."}, "notes": ["The parameters are for atoms at rest. Velocities are for the γ ray of 89.4 keV. The coupling is eQVzz, for the excited level's tabulated quadrupole moment Q of +231 mb (Stone, IAEA, INDC(NDS)-0833, 2021).", "The hyperfine field rests on the calculated magnetic order, leaves out its orbital and dipolar parts, which can be as large, and isn't given as a value. In our tests on two oxides, with parallel spins, it was 0.9 and 2.9 times the measured one.", "The isomer shift is against Ru metal, from the density at the nucleus by a straight line that is fitted to the measured shifts of 11 sites. Four of those are complex ions, which we calculated in salts of our own choice. We haven't compared this nucleus's calculated couplings with measured ones.", "Spin–orbit coupling is left out, which can move the gradients at and beside Eu and Te. In our tests it moved some heavy elements' by next to nothing, and Bi's in Bi₂Se₃ by over half.", "The gradients are those of the magnetic state, whose order, uneven filling of the orbitals or slight distortion can give a site a gradient or an asymmetry that the structure's symmetry forbids.", "The gradient at Ru depends on how its open d shell is filled, which spin–orbit coupling, left out here, can change. In our tests on four salts of Fe with nearly degenerate d orbitals, the splittings were mostly 1.6 to 3 times too large.", "The remaining notes are on the crystal's structure and ground state.", "r²SCAN can make the volume of a compound of divalent Eu 5% too small. It also binds trivalent Eu too weakly, by about 0.6 eV for each Eu atom beyond its usual error, in our test against measurement.", "The magnetic orders were compared without spin–orbit coupling, which is strong on Ru, and can change which is lowest.", "r²SCAN can give a metal moments that are too large, or that the real one lacks, and can choose the wrong order."], "caution": "The crystal's structure or ground state is in some doubt; see the notes after the results.", "values": {"sites": {"Ru": {"isomer_shift_mm_per_s": -0.4, "quadrupole_coupling_mm_per_s": -0.99, "Vzz_1e21_V_per_m2": -12.7, "asymmetry": 0.59, "Vzz_axis": "at 51° to its shortest bond (to O)", "contact_hyperfine_field_T": null}}}, "structure": {"cell": {"a": 5.242, "c": 10.199}, "sites": [["Eu", "2b", 0, 0, 0], ["Ru", "2c", "1/3", "2/3", 0.25], ["Te", "2d", "2/3", "1/3", 0.25], ["O", "12i", 0.0087, 0.3727, 0.6441]], "relaxed_in": "r²SCAN", "starting_structure": "a calculated one from the Open Quantum Materials Database"}, "ground_state": {"method": "r²SCAN", "program": "dft", "energy_above_hull_meV_per_atom": 15, "magnetic_order": "ferrimagnetic"}, "notes_on_the_results": {"notes": ["At Ru the calculation gives a contact hyperfine field of +27.3 T, counted as positive along the crystal's net spin moment.", "By Löwdin's projections, Ru's d orbitals hold 6.31 electrons, and dxy + dx²−y² − (dxz + dyz)/2 − dz² is −0.46, with z along the axis of Vzz. These counts move charge from anions to cations, so they compare only between sites with like neighbours, and to about 0.03 electron. A positive imbalance makes Vzz more positive, but uneven p orbitals, which aren't counted, often outweigh it.", "The remaining notes are on the crystal's structure and ground state.", "Its Eu has a moment of about 6 μB, which marks it as trivalent, or nearly so. The real trivalent ion has no moment in its ground state, since its orbital moment, which is left out here, cancels its spin. r²SCAN also puts its one empty majority-spin 4f level at or just above the Fermi level, which closes any real gap or makes it far too narrow.", "A distortion to a lower symmetry strains the crystal by up to 0.7% and shifts atoms by up to 0.02 Å, which is averaged out in the structure that is given.", "r²SCAN puts europium's filled 4f states too high, which often closes a gap, and then makes its magnetic order unreliable. In that functional the crystal's electrons nearly fill whole bands, so the real one may well be a semiconductor."]}, "run_times": {"this_property": ["r²SCAN single point with electric field gradients, 2 runs (18 atoms, spin-polarised): 2.4 min (360 k-points) and 3.4 min (768 k-points) on 16 vCPUs.", "r²SCAN single point (18 atoms, 360 k-points, spin-polarised): 2.1 min on 16 vCPUs (AMD EPYC).", "Together these used 2.1 vCPU-hours."]}}